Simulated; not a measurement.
{"formula": "TiNb2AuN", "space_group": "P4/mmm", "property": "magnetic ground state among collinear orders", "method": {"name": "r²SCAN", "program": "dft", "known_error": "On metals with no moment on V to Ni or in an f shell in our tests, it told rightly whether a magnet has a net moment or is an antiferromagnet in 4 of 7, gave moments to 7 of 18 that have no magnetic order, and made weak magnets' moments several times too large. Its competing phases and elements may have used any of our builds. Put on one zero, their energies agreed within 0.13 meV per atom in nine of ten, but about one magnetic run in fifty ended in another state."}, "notes": ["The moments are spins alone, and a site's is that within a sphere whose radius is about 0.4 of its atom's shortest bond.", "The values with spin–orbit coupling rest on a further run, with no atom moved and the spins started along c. All the others leave it out."], "caution": "Some of these results are doubtful; see the notes after them.", "structure": {"cell": {"a": 4.232, "c": 4.148}, "sites": [["Ti", "1a", 0, 0, 0], ["Nb", "2e", 0, 0.5, 0.5], ["Au", "1c", 0.5, 0.5, 0], ["N", "1b", 0, 0, 0.5]], "relaxed_in": "r²SCAN", "starting_structure": "a calculated one from the Alexandria database"}, "values": {"magnetic_order": "antiferromagnetic", "kind_of_order_is_decided_in_this_method": true, "net_moment_μB_per_formula_unit": 0.0, "site_moments_μB": {"Ti": [0.31, -0.31]}, "with_spin_orbit": {"sizes_of_spin_moments_μB": {"Ti": 0.31}}, "without_it_on_the_same_k_points": {"sizes_of_spin_moments_μB": {"Ti": 0.31}}, "list_of_orders": [{"order": "the ground state's order (spins opposed in none of the Ti–Ti pairs at 4.13 Å and all at 4.24 Å)", "energy_meV_per_magnetic_atom": -6.4}, {"order": "spins opposed in none of the Ti–Ti pairs at 4.13 Å and half at 4.24 Å", "energy_meV_per_magnetic_atom": -2.4}, {"order": "spins opposed in all of the Ti–Ti pairs at 4.13 Å and none at 4.24 Å", "energy_meV_per_magnetic_atom": -0.3}, {"order": "no moments", "energy_meV_per_magnetic_atom": 0}]}, "ground_state": {"method": "r²SCAN", "program": "dft", "energy_above_hull_meV_per_atom": 105}, "notes_on_the_results": {"notes": ["By their coarse meshes of k-points, the list's energies can be several meV off.", "Spins are parallel out to 4.15 Å, and opposed in all of the Ti–Ti pairs at 4.23 Å and in all at 5.93 Å. The spins form alternating (110) layers, 3.0 Å apart. The pairs that N bridges at over 140° are Ti–N–Ti at 4.15 Å (180°), all parallel. Only some starts reach its moments, and DFT often gives such a metal moments that the real one lacks, so this one's may not be real.", "This is the lowest state found from eight collinear starts. The list's distances and energies, per Ti, are from rougher runs with fewer k-points, on the structure relaxed from parallel spins. With the two compared states relaxed and with the full k-points, this state lies 9.1 meV per Ti below the state without moments."]}}